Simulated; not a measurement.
{"formula": "Al4GeO8", "space_group": "C2/m", "property": "point defect", "of": {"defect": "Cl on O's site", "site": ["O", "4i", 0.4386, 0, 0.0773]}, "method": {"name": "r²SCAN supercell at one k-point, searched from several starting structures in PBEsol, relaxed in VASP, given its energies by single points in our DFT code, corrected for its size, and set against HSE06's band edges", "program": "VASP 6.6.1 for the supercells' structures, with our DFT code for their energies, our DFT code for the band edges and the permittivity, and pydefect 0.10.1 for the correction", "known_error": "Twenty donors' levels were 0.15 eV from measured ones on average, but the seven deeper than 0.1 eV were 0.4 off and the worst 1.4; formation energies were 0.5 eV off for Schottky and Frenkel pairs, nearly all in halides, and a like calculation of neutral oxygen vacancies was 0.8 eV off. All those tests but the oxygen vacancies' had VASP's energies for the supercells, and not our DFT code's. The cells weren't relaxed again in our DFT code, which would usually change the energies only slightly."}, "notes": ["The remaining notes are on the crystal's structure and ground state.", "The gap in r²SCAN is typically 20 to 30% too narrow, by our tests."], "caution": "Some of these results are doubtful; see the notes after them.", "values": {"host_band_gap_eV": 5.95, "stable_charges": null, "transition_levels": [{"charges": "+1/0", "above_valence_band_eV": null, "below_conduction_band_eV": null}, {"charges": "0/-1", "above_valence_band_eV": null, "below_conduction_band_eV": null}], "formation_energy_with_fermi_level_at_valence_band_top_eV": {"+1": -1.06, "0": null, "-1": 8.89}, "formation_energy_with_fermi_level_in_mid_gap_eV": 1.92, "growth_for_these_energies": {"favours_the_defect": "most", "chemical_potentials_from_elements_at_0_K_eV": {"Cl": -1.37, "O": -2.78}, "in_equilibrium_with": ["the phases into which the crystal would decompose, in its place", "elemental Ge", "solid Al₂O₃ from the Materials Project", "solid Al₂GeO₅ (structure by analogy)", "solid GeCl₄ from the Materials Project"]}, "unpaired_electrons": {"+1": 0, "0": 1, "-1": 0}}, "structure": {"cell": {"a": 11.731, "b": 2.911, "c": 9.144, "beta": 124.61}, "sites": [["Al", "4i", 0.2396, 0, 0.6357], ["Al", "4i", 0.4622, 0, 0.2856], ["Ge", "2a", 0, 0, 0], ["O", "4i", 0.1072, 0, 0.69], ["O", "4i", 0.1651, 0, 0.2205], ["O", "4i", 0.3557, 0, 0.5403], ["O", "4i", 0.4386, 0, 0.0773]], "relaxed_in": "r²SCAN", "starting_structure": "a calculated one, made by putting other elements into a structure from the Materials Project or the Crystallography Open Database and relaxing it with the learned potential PET-OMat"}, "ground_state": {"method": "r²SCAN", "program": "our DFT code", "energy_above_hull_meV_per_atom": 16, "magnetic_order": "none"}, "notes_on_the_results": {"notes": ["Charges from +1 to −3 were calculated, in a supercell of 104 atoms whose images lie 10.8 Å apart. There, at one mean-value k-point, away from Γ, VASP relaxed 22 defect structures with PBEsol, and then, with r²SCAN, the best at each charge that the defect held. A relaxation stops, often at its first step in the second functional, once it is predicted to gain under 4 meV more in the first or 8 meV in the second, and that gain is counted. One that runs out of steps may have up to 50 meV left. The size correction (after Kumagai and Oba) uses a static permittivity of 7.5 to 9.0 by axis. Of three sites it is on the one that is lowest at a charge of +1, by 0.34 and 1.11 eV in PBEsol. Its other charges were started only there, and on another site its levels may differ. Of the four sites that O has, only three were calculated.", "Aligned by the mean electrostatic potential, HSE06's valence-band top lies 0.92 eV below r²SCAN's, and its conduction-band bottom 0.23 eV above r²SCAN's, whose gap is 4.79 eV with the supercell's settings. Unless it is said below, a deep level stays put while those edges move, so its depth changes by that edge's shift.", "The formation energies and levels are from single points in our DFT code with r²SCAN, at the same k-point, on the structures that VASP relaxed: the perfect cell's and the defect's at charges of +1, 0, −1, −2 and −3, and also as the trapped electron distorts it. The elements' energies are our DFT code's too, as the chemical potentials are. The structures, the spins, the orbitals that decide which states count and the relaxation that follows a capture are VASP's. So are r²SCAN's own gap and band edges above.", "The charges' crossing (+1/−1) lies 4.97 eV above the valence-band top.", "At a charge of +1, it has 1 Al at 2.17 Å and 2 Ge at 2.48 Å, where O had 1 Al at 1.76 Å and 2 Ge at 1.93 Å, and lies 0.7 Å off the site. At a charge of −1, it has 1 Al at 2.13 Å, where O had 1 Al at 1.76 Å and 2 Ge at 1.93 Å (of which 2 Ge are now 3.01 Å away), and lies 1.5 Å off the site. At a charge of −2, with one unpaired electron and 48% of the atoms' spin on two Ge, it has 1 Al at 2.16 Å and 1 O at 2.60 Å, where O had 1 Al at 1.76 Å and 2 Ge at 1.93 Å (of which 2 Ge are now 3.04 Å away), and lies 1.7 Å off the site. At a charge of −3, it has 1 Al at 2.19 Å and 3 O at 2.57 to 2.66 Å, where O had 1 Al at 1.76 Å and 2 Ge at 1.93 Å (of which 2 Ge are now 3.02 Å away), and lies 1.8 Å off the site. At a charge of 0 the defect has the localised electron. 42% of its orbital is on one Ge, with 39% in all on four O and 10% on one Cl nearby. The Ge's 5 bonds to O, of 1.83 to 1.93 Å, lengthen by between 0.06 and 0.20 Å, and its bond to Cl, of 2.48 Å, lengthens by 0.21 Å.", "These energies put the crystal 16 meV per atom above its competing phases of other formulas, which is within the functional's error, so it is taken as level with them, which narrows the chemical potentials' range or fixes them.", "The following capture's numbers are only for information, and aren't settled, since the energy of one of its two charges isn't. At a charge of 0 the defect can capture a hole from the valence-band top, which frees 4.44 eV. The atoms then move, by 2.6 amu^½ Å in mass-weighted distance, and give 1.72 eV to phonons, so the emission peaks at 2.72 eV. Of that relaxation, 0.40 eV is the correction for the cell's size, mostly for the ions' polarisation beyond it. The motion and its forces are only those within the cell. By the forces that set off that motion, the phonons' mean energy is 70 meV, and so the Huang–Rhys factor is 24. That makes the band 0.82 eV wide at half its height in the cold, and 0.87 eV at 300 K. The two states' parabolas cross 1.1 eV up, which is the classical barrier to capture without light. Any error in HSE06's gap passes into these energies.", "At a charge of 0 the electron is loosely trapped. In our tests such ones came out up to 1.1 eV deeper than in HSE06, so that charge's energy and levels aren't settled. A charge more negative than −1 would be unusual for this defect, and isn't counted. Its last electrons may be trapped on the host's atoms beside it. Whether a charge more negative than −1 is stable isn't known, since that turns on an energy that this method can't give.", "These numbers aren't settled, and are only for information. The charges that came out stable are +1, 0, −1, −2 and −3. With the Fermi level at the valence-band top, the formation energy came out at 3.38 eV at a charge of 0, 14.60 eV at −2 and 20.36 eV at −3. A localised carrier's energy is from an orbital of the distorted cell without it, and moves with its band edge from r²SCAN to HSE06. Counted from the valence-band top, the runs put the level (+1/0) at 4.44 eV, the level (0/−1) at 5.51 eV, the level (−1/−2) at 5.71 eV and the level (−2/−3) at 5.76 eV.", "Cl₂ and O₂ are taken as no richer than at 1000 K and 1 bar, and all else is at 0 K. With the Fermi level less than 1.06 eV above the valence-band top its energy is below zero, so it would form until it had pushed the Fermi level back. The supercell's shape and volume were held, and the strain around this Cl reaches its images, so the formation energies may be too high or too low.", "Only the nearest neighbours are listed, so longer bonds may be left out. HSE06 often makes so wide a gap too narrow, by a few tenths of an eV or, in the widest, by over 2 eV, so levels may lie further from one edge or both than is given, and one just inside the true gap may be missed. The edges' error also passes into the formation energies of charged states, and of those with a shallow or localised carrier."]}, "run_times": {"this_property": ["Our DFT code, r²SCAN single point, 8 runs: from 5 s (13 atoms, 80 k-points) to 77 s (104 atoms, 1 k-point) on 4 vCPUs (Intel Xeon), summing to 6.3 min.", "Our DFT code, HSE06 single point with band energies (13 atoms, 48 k-points, bands at 1 k-point): 23 s on 16 vCPUs (Intel Xeon).", "Our DFT code, r²SCAN single point with band energies (13 atoms, 144 k-points, bands at 4 k-points): 9 s on 4 vCPUs (Intel Xeon Platinum 8488C).", "Our DFT code, r²SCAN DFPT Γ-point phonons, permittivity and Born charges with their ground state (13 atoms, 80 k-points, further k-points of its own for the field's response): 13 s on 16 vCPUs (AMD EPYC).", "pydefect, finite-size charge corrections, 27 runs: 2 to 3 s each on 4 vCPUs, summing to 64 s.", "Our DFT code, r²SCAN single point with band energies (13 atoms, 144 k-points, bands at 18 k-points): 17 s on 4 vCPUs (Intel Xeon).", "Its runs, timed or not, include those on the perfect crystal, and any on an element, but not those behind its hull of competing phases."]}}